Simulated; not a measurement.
{"formula": "TaRhP", "space_group": "Pnma", "property": "surface energy and work function", "of": {"face": "(2 1 0)", "termination": "P, with Ta at 0.22 Å beneath it as cut"}, "method": {"name": "r²SCAN on a slab", "program": "dft", "known_error": "In our r²SCAN tests, work functions were 0.2 eV too low on average and up to 0.7 (37 faces of 16 crystals), and five elements' mean surface energies within 21% of measurement; compounds' are untested."}, "notes": ["The surface stress is rough: in our test on one face of a metal, it went from 0.8 to 1.9 N/m with the mesh and the thickness.", "The slab is bare and stoichiometric. A learned potential (PET-OMat) chose its cut and starting positions, from which r²SCAN relaxed it. A reconstruction may have been missed, and no other thickness was tried.", "The values leave out spin–orbit coupling."], "values": {"surface_energy_J_per_m2": 1.59, "work_function_eV": 4.48, "tensile_surface_stress_averaged_over_directions_N_per_m": 2.7, "outer_atoms_move_out_from_slab_middle_A": {"P": -0.02}}, "structure": {"cell": {"a": 6.318, "b": 3.73, "c": 7.161}, "sites": [["Ta", "4c", 0.0302, 0.25, 0.1655], ["Rh", "4c", 0.1495, 0.25, 0.5629], ["P", "4c", 0.265, 0.25, 0.8729]], "relaxed_in": "r²SCAN", "starting_structure": "a calculated one from the Materials Project", "slab": {"atoms": 60, "thickness_A": 12.1, "surface_cell": {"a": 7.16, "b": 9.78, "gamma": 90.0}}}, "ground_state": {"method": "r²SCAN", "program": "dft", "energy_above_hull_meV_per_atom": 32, "magnetic_order": "none"}, "notes_on_the_results": {"notes": ["The cut breaks 17.1 Ta–Rh (2.85 to 2.92 Å), 11.4 Rh–P (2.37 to 2.47 Å), 11.4 Ta–P (2.65 to 2.71 Å), 8.6 Ta–Ta (3.04 to 3.38 Å) and 2.9 Rh–Rh (2.80 Å) bonds per nm², for the two new faces together."]}, "run_times": {"this_property": ["The learned potential PET-OMat, first guess at the structure, which DFT may not use (12 atoms): 8 s on 4 vCPUs (AMD EPYC).", "The learned potential PET-OMat, screening and relaxations of candidate slabs, 3 runs (at most 112 atoms): from 40 s (1 face) to 3.5 min (13 faces) on 16 vCPUs, summing to 5.2 min.", "r²SCAN relaxation in a fixed cell, 4 runs (cell with vacuum): from 55 s (24 atoms, 60 k-points, 7 steps) to 81 s (60 atoms, 24 k-points, 9 steps) on 16 vCPUs, summing to 4.4 min.", "r²SCAN single point, 2 runs: 3.7 min (12 atoms, 1,296 k-points) and 4.8 min (60 atoms, 48 k-points, cell with vacuum) on 4 vCPUs (Intel Xeon).", "r²SCAN single point, 5 runs: from 14 s (12 atoms, 1,320 k-points) to 76 s (24 atoms, 135 k-points, cell with vacuum) on 16 vCPUs (Intel Xeon), summing to 3.0 min.", "Together these used 3.9 vCPU-hours.", "These runs were for 4 cuts of its faces together."]}}